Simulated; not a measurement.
{"what": "Modifying a surface, as before an etch: added S, on bare Mo(100)", "coverage": "2 S atoms in the cell, which is 2.5 per nm², or 1/4 for each (1×1) cell of the unreconstructed face", "series": "The coverage changes, through 1, 2, 4, 6, 8 and 12 in the cell.", "method": "Plane-wave PAW DFT in our DFT code, with a smooth cutoff centred on 570 eV, a shifted 4×4 mesh, a dipole correction, and Gaussian smearing of 0.2 eV, extrapolated to zero. Slabs and gases were relaxed in r²SCAN+rVV10. RPBE and rev-vdW-DF2 are single points on the r²SCAN+rVV10 structures and lattice, and of those only rev-vdW-DF2 has dispersion. The cell keeps the untreated lattice, so a modified layer can be strained. Energies have no zero-point, thermal or spin–orbit terms, and none is a barrier. Each slab's energy had a search for lower electronic states, spin-polarised ones included. Each gas is the lowest of a few shapes, in each functional's own lowest spin, which needn't be the measured ground state.", "starting_surface": "Mo₅₆, over 79.1 Å². The slab was cut from the bulk crystal, with 7 atomic layers. The lowest 2 are held at the bulk's places. It lacks any reconstruction that needs a larger cell or another number of atoms, which the real clean face can have.", "search": "Basin hopping with short anneals, on the learned potentials PET-MAD-XS and PET-MAD-S (1.6), which have no spin, tried 7,406 structures, with the added atoms on the surface, in its bonds and beneath it. The surface's own atoms could move, but none was added or lost. A structure didn't count if a molecule had come off, if two like added atoms had bonded, if one lay among the held atoms, or if it stood over 6 Å above the starting top. DFT calculated 6 of them and relaxed 4, with PET-MAD-S choosing the optimiser's steps. The lowest in this cell needn't be the real surface's form, nor one that it can reach.", "known_errors": "This kind's check against measurements passed for structures, and missed for energies and levels. In r²SCAN+rVV10, 25 bond lengths of adatoms on metals, Si and Ge were off by a mean 1.3% (0.03 Å), and the commonest site was right in all 30 layers, though for I on Ni(100) the lowest structure was a rebuilt one, and not the measured overlayer. It overbound H, O, Cl and I on metals by a mean 12% of the bond to the free atom (0.41 eV in 14 cases, against a mark of 8%), and by 28% in the four with a halogen. On those 14, rev-vdW-DF2 erred by 12% and RPBE by 5%. They take the lowest calculated coverage, which can be below the measured one. In r²SCAN+rVV10, eight changes of a work function, ionisation energy or electron affinity were off by a mean 38% (0.51 eV, against a mark of 25%), and 11 of 12 measured signs were right. The largest error was 87% (2.6 eV), for O on diamond, where the search found a rebuilt layer that the real surface needn't have. Against nine measured enthalpies of reactions among main-group gases, the bare electronic energies were off by a mean 2% (0.16 eV) in r²SCAN+rVV10, 8% in RPBE, 5% in rev-vdW-DF2 and 2% in HSE06. Against four of tungsten's fluorides, which also lack spin–orbit coupling, r²SCAN+rVV10 overbound by a mean 7% (0.9 eV). Removal energies haven't been checked against measurements, and aren't etch rates. They can jump by several eV between coverages, with how well the hole heals. Of about 1,600 whose remaining atoms another calculation also reached, a fifth were over 10% lower with the rest in its lowest known form. RPBE's removal energies can be far below the others'. In one test each on Si, TiN and HfO₂, relaxing the slabs in RPBE at its own volume raised them by 1, 5 and 19% (up to 0.65 eV), which closed under a fifth of that difference. A second search, twice as hard and from another seed, ended over 0.05 eV a cell above or below the first in 3 of 78 plain overlayers, and in 33 of 76 rebuilt layers. Those 33 differed by a median 3% of the mean reaction energy (0.04 eV), and four by over 10%. On the same structures and one k-point, VASP differed from our DFT code by a mean 0.7% in both 173 reaction energies (0.01 eV) and 100 removal energies (0.03 eV). ", "doubts": ["Some of these results are doubtful; see the notes after them."], "lowest_structure_in_r²SCAN+rVV10": "The added atoms lie on the surface, and break none of its back bonds.", "reaction_energies_eV (negative is downhill)": [{"reaction": "1/2 S₂(g) → S(surface)", "mean_from_the_starting_surface": {"r²SCAN+rVV10": -4.57, "RPBE": -3.82, "rev-vdW-DF2": -4.36}, "methods_on_its_sign": "they agree", "mean_from_1_to_2_in_the_cell": {"r²SCAN+rVV10": -4.72, "RPBE": -3.98, "rev-vdW-DF2": -4.52}}, {"reaction": "S(g) → S(surface)", "mean_from_the_starting_surface": {"r²SCAN+rVV10": -6.99, "RPBE": -6.17, "rev-vdW-DF2": -6.82}, "methods_on_its_sign": "they agree"}, {"reaction": "H₂S(g) → S(surface) + H₂(g)", "mean_from_the_starting_surface": {"r²SCAN+rVV10": -3.75, "RPBE": -3.06, "rev-vdW-DF2": -3.59}, "methods_on_its_sign": "they agree"}], "taking_off_an_atom": {"about": "The energy to take one atom of the surface into the gas, alone or with ligands from within 5 Å. PET-MAD-S ranked up to 12 unlike atoms that have enough within that reach, mostly with only their own and the nearest others, and DFT relaxed what the easiest of those left behind. That had no further search, so each value is an upper bound on its reaction's energy in this cell. A lone atom was taken from a modified site. Bonds and moves are net changes, since a like atom can drop into the hole. Only these products were tried.", "from_this_surface": [{"leaves_as": "Mo(g)", "its_unpaired_electrons_in_r²SCAN+rVV10": 6, "energy_eV": {"r²SCAN+rVV10": 6.58, "RPBE": 6.16, "rev-vdW-DF2": 7.4}, "methods_on_the_sign": "they agree", "bonds_cut": {"Mo–Mo": 4, "Mo–S": 1}, "atoms_tried": 2, "largest_move_of_the_rest_Å": 0.19, "doubts": ["Some of these results are doubtful; see the notes after them."], "notes_on_the_results": {"doubts": ["It's magnetic in r²SCAN+rVV10 (11.3 μB over all atoms) but hardly or not at all in RPBE, so that may be r²SCAN's known excess of magnetism."]}}], "from_the_starting_surface": [{"leaves_as": "Mo(g)", "its_unpaired_electrons_in_r²SCAN+rVV10": 6, "energy_eV": {"r²SCAN+rVV10": 6.42, "RPBE": 5.95, "rev-vdW-DF2": 7.12}, "methods_on_the_sign": "they agree", "bonds_cut": {"Mo–Mo": 6}, "atoms_tried": 3, "largest_move_of_the_rest_Å": 0.22, "doubts": ["Some of these results are doubtful; see the notes after them."], "notes_on_the_results": {"doubts": ["It's magnetic in r²SCAN+rVV10 (11.4 μB over all atoms) but hardly or not at all in RPBE, so that may be r²SCAN's known excess of magnetism."]}}]}, "the_modified_layer": {"about": "All in r²SCAN+rVV10, as means over each group. For the surface's own atoms, two numbers are the values before and after the modification. Bonds are judged by distance. A back bond joins two of the starting surface's atoms, other than H and terminal groups, and counts as broken once it's 25% longer or another atom has gone into it. ICOHP (more negative for a stronger covalent bond, and not a bond energy) and the bond order ICOBI come from our DFT code's own, still provisional projection, and compare only between bonds of the same elements. Bader's charges are left out where their basins are in doubt. Löwdin's depend on the projection, and show only trends.", "added_atoms": [{"atoms": "2 S, bonded to 5 Mo", "height_over_those_Å": 1.33, "Bader_charge_e": -1.09, "Löwdin_charge_e": -0.34, "S–Mo": {"length_Å": 2.515, "ICOHP_eV": -2.39, "ICOBI": 0.36}}], "lowest_and_highest_added_atom_over_the_starting_top_Å": [1.05, 1.05], "mean_distance_to_the_nearest_like_added_atom_Å": {"S": 6.29}, "the_surface's_atoms": [{"atoms": "10 Mo, bonded to 1 S of the added atoms", "rise_Å": 0.01, "Bader_charge_e": [-0.07, 0.14], "change_of_Löwdin_charge_e": 0.09, "back_bonds_an_atom": {"before": 6.4, "kept": 6.4}, "kept_back_bonds": {"to": "Mo", "length_Å": [2.709, 2.801], "ICOHP_eV": [-2.16, -1.84], "ICOBI": [0.591, 0.505]}}], "broken_back_bonds_in_the_cell": 0, "the_cell's_net_and_summed_absolute_moments_μB": {"before": [6.67, 10.8], "after": [-7.2, 11.4], "note": "9.0 of that last sum lies on the held atoms at the slab's back, and not in the modified layer."}}, "levels_eV": {"work_function_before_and_after": {"r²SCAN+rVV10": [4.15, 4.06], "RPBE": [3.91, 3.86], "rev-vdW-DF2": [4.36, 4.29]}, "its_change": {"r²SCAN+rVV10": -0.09, "RPBE": -0.05, "rev-vdW-DF2": -0.07}}, "other_structures": {"others_that_r²SCAN+rVV10_relaxed_to_within_0.01_to_0.2_eV_a_cell": 1, "some_with_other_sites_or_bonds (which needn't be the next lowest)": [{"r²SCAN+rVV10_energy_above_this_one_eV_a_cell": 0.7, "added_atoms": "1 S bonded to 4 Mo; 1 S bonded to 5 Mo. Broken bonds of the surface's own: 5. New ones: 3."}]}, "structure": {"about": "Relaxed in r²SCAN+rVV10, in Cartesian Å, and without its 32 deepest atoms.", "cell": [[8.893, 0.0, 0.0], [0.0, 8.893, 0.0], [0.0, 0.0, 29.0]], "added": ["S 2.22 6.67 12.36", "S 6.67 2.22 12.36"], "others": ["Mo 0.07 2.22 11.32", "Mo 2.22 4.38 11.32", "Mo 4.51 6.67 11.32", "Mo 6.67 8.82 11.32", "Mo 8.83 6.67 11.32", "Mo 4.38 2.22 11.32", "Mo 2.22 0.07 11.32", "Mo 6.67 4.51 11.32", "Mo 0.00 0.00 9.87", "Mo 8.89 4.45 9.87", "Mo 4.45 4.45 9.87", "Mo 4.45 8.89 9.87", "Mo 2.22 6.67 9.84", "Mo 6.67 2.22 9.84", "Mo 2.22 2.22 9.83", "Mo 6.67 6.67 9.83", "Mo 6.67 8.88 8.27", "Mo 2.22 4.44 8.27", "Mo 0.01 2.22 8.27", "Mo 4.46 6.67 8.27", "Mo 8.88 6.67 8.27", "Mo 4.44 2.22 8.27", "Mo 2.22 0.01 8.27", "Mo 6.67 4.46 8.27"]}, "notes_on_the_results": {"doubts": ["It's magnetic in r²SCAN+rVV10 (11.4 μB over all atoms) but hardly or not at all in RPBE, so that may be r²SCAN's known excess of magnetism.", "Of the starting surface: It's magnetic in r²SCAN+rVV10 (10.8 μB over all atoms) but hardly or not at all in RPBE, so that may be r²SCAN's known excess of magnetism."]}, "run_times": ["r²SCAN+rVV10 relaxation of the starting surface in our DFT code, with other functionals' single points (56 atoms): 2,791 s on 32 vCPUs (AMD EPYC).", "r²SCAN+rVV10 relaxations of a gas in our DFT code, with other functionals' single points, 5 runs (1 to 3 atoms): 29 to 924 s each on 8 vCPUs (AMD EPYC).", "r²SCAN+rVV10 relaxations with the treatment undone, in our DFT code (56 atoms): 1,173 s on 32 vCPUs (AMD EPYC).", "r²SCAN+rVV10 relaxations of the surfaces that products leave behind, in our DFT code, with other functionals' single points, 2 runs (55 to 57 atoms): 1,775 to 1,841 s each on 32 vCPUs (AMD EPYC).", "basin hopping on the learned potentials PET-MAD-XS and PET-MAD-S (1.6), 2 runs (58 atoms): 402 to 542 s each on 16 vCPUs (AMD EPYC, Intel Xeon).", "r²SCAN+rVV10 relaxations of a coverage's candidates in our DFT code, with other functionals' single points (58 atoms): 4,157 s on 32 vCPUs (AMD EPYC)."]}